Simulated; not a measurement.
{"formula": "TiNb2Ga", "space_group": "P4/mmm", "property": "optical response and colour of a metal", "method": {"name": "r²SCAN", "program": "dft", "known_error": "In our tests on 21 metals, its reflectance near 633 nm missed the measured one by 4 percentage points in the median, but by 19 to 28 in copper, TiN and AuAl₂, and in an earlier test by 38 in VN."}, "notes": ["The spectrum is that of independent particles, without local fields or spin–orbit coupling. The free electrons' damping isn't calculated, but taken as 0.1 eV. The transitions between bands are smeared by 0.1 eV, and their lifetimes, which would smooth peaks and dips, are left out.", "A reflectance is a flat surface's at normal incidence, and the colour is that of its mirror reflection in daylight. They and ε are means over polarisations. The film is free-standing and has that mean ε, and the sunlight is AM1.5G. The sphere is far smaller than the wavelength, and a value for a range is a mean over photon energy.", "The lowest plasmon is taken as the first energy at which ε₁ rises through zero with an ε₂ under 2, or under 5 if that zero is sharp. The strongest peak of energy loss can lie far higher. Over 8 eV ε₁ often grazes zero, so the plasmon can be many eV wide, and another zero could have counted. Its energy hasn't been tested against measurement."], "values": {"unscreened_plasma_energy_of_free_electrons_eV": 4.6, "least_unscreened_plasma_energy_over_polarisations_eV": 3.64, "polarisation_of_plasmon_and_onset": "across c", "lowest_plasmon_eV": 18.8, "interband_onset_eV": null, "reflectance_percent": {"450 nm": 56, "550 nm": 57, "633 nm": 61, "650 nm": 61}, "permittivity_at_633_nm": {"ε1": 0.27, "ε2": 32}, "interband_ε2": {"0.5 eV": 62, "0.75 eV": 70, "1 eV": 43, "1.25 eV": 35, "1.5 eV": 27, "2 eV": 31, "3 eV": 19, "5 eV": 12}, "colour_CIELAB": {"L*": 81, "a*": 2, "b*": 2, "C*": 3}, "sunlight_absorbed_by_an_opaque_piece_percent": 38, "daylight_through_a_10_nm_film_percent": 17, "width_of_hyperbolic_range_eV": 0.0, "absorption_of_a_small_sphere_in_water_um2_per_um3": {"400 to 700 nm": 11, "700 to 1350 nm": 4.0}, "mean_interband_ε2_from_800_to_2500_nm": 47}, "structure": {"cell": {"a": 3.887, "c": 4.441}, "sites": [["Ti", "1a", 0, 0, 0], ["Nb", "2e", 0, 0.5, 0.5], ["Ga", "1c", 0.5, 0.5, 0]], "relaxed_in": "r²SCAN", "starting_structure": "a calculated one from the Alexandria database"}, "ground_state": {"method": "r²SCAN", "program": "dft", "energy_above_hull_meV_per_atom": 70, "magnetic_order": "none"}, "notes_on_the_results": {"notes": ["The free electrons' plasma energy is 4.60 eV (5.0 across c and 3.6 along c). The plasmon is given for light polarised across c, where the crystal conducts best. With the transitions between bands, the lowest plasmon lies at 18.80 eV, where that polarisation's ε₁ rises through zero and ε₂, with the free electrons' part, is 0.37.", "Up to 8 eV, the mean ε₂ of the transitions between bands has a local peak of 75 at 0.7 eV. For light polarised across c, the ε₂ of the transitions between bands is already over 1 at 0.3 eV, the lowest energy that is looked at, so no onset is given. A clear window, in which it stays under 1 just above the plasmon, is looked for only where the plasmon lies under 5 eV.", "At 633 nm, by axis, ε is −3.7 + 27i across c and 8.2 + 40i along c.", "The absorption of a small sphere of it in water has no strong, clear peak between 0.5 and 5 eV, but rises to 46 μm² per μm³ by 5 eV. The sphere's plasmon needs ε₁ near −3.5 and a small ε₂.", "From 1.03 eV to 2.04 eV, ε₁ is negative for one polarisation and positive for another, and that is the widest of several such stretches. But to count as hyperbolic it has to be larger in size than ε₂ in both, and no such range is 0.05 eV wide. Within that stretch it comes nearest at 1.36 eV, where ε is −12 + 36i across c and 14 + 22i along c."]}, "run_times": {"this_property": ["r²SCAN single point with independent-particle optics (4 atoms, 864 k-points, 62 bands, k·p interpolation between the k-points): 32 s on 4 vCPUs (Intel Xeon)."]}}